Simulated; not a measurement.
{"formula": "Na2CaRuCl8", "space_group": "P2/m", "property": "band gap", "method": {"name": "HSE06, without phonons or spin–orbit coupling", "program": "dft", "known_error": "In our one test on a magnet of a 4d or 5d metal HSE06's gap was about 2 eV wider than the measured one, and in 44 magnetic insulators of 3d metals it missed by 0.7 eV on average."}, "notes": ["Whether the gap is direct is judged in the zone of the magnetic cell, which is twice as large as the crystal's primitive cell and folds its bands.", "The remaining notes are on the crystal's structure and ground state.", "r²SCAN+rVV10 can choose the wrong magnetic order, or give one to a crystal that really has none."], "caution": "The crystal's structure or ground state is in some doubt; see the notes after the results.", "values": {"band_gap_eV": 2.03, "gap_type": "direct", "least_direct_gap_eV": 2.03}, "structure": {"cell": {"a": 6.002, "b": 7.898, "c": 6.285, "beta": 90.84}, "sites": [["Na", "2i", 0, 0.2496, 0], ["Ca", "1g", 0.5, 0, 0.5], ["Ru", "1h", 0.5, 0.5, 0.5], ["Cl", "2m", 0.2367, 0, 0.1666], ["Cl", "2n", 0.2849, 0.5, 0.1929], ["Cl", "4o", 0.2715, 0.2878, 0.6443]], "relaxed_in": "r²SCAN+rVV10", "starting_structure": "a calculated one from the Alexandria database"}, "ground_state": {"method": "r²SCAN+rVV10", "program": "dft", "energy_above_hull_meV_per_atom": 64, "band_gap_eV": 0.67, "magnetic_order": "antiferromagnetic"}, "notes_on_the_results": {"notes": ["The remaining notes are on the crystal's structure and ground state.", "The ground state leaves out spin–orbit coupling, which is strong on Ru, and can change or remove the moments, and with them the order and any gap."]}, "run_times": {"this_property": ["HSE06 single point with band energies (24 atoms, 12 k-points, bands at 7 k-points, spin-polarised): 81 s on 16 vCPUs (Intel Xeon)."]}}